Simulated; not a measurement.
{"formula": "Ta6MnSn2", "space_group": "P-62m", "property": "orbital make-up of the electronic states", "method": {"name": "r²SCAN, with Löwdin's projections of the states", "program": "our DFT code", "known_error": "In our tests on 61 crystals, our DFT code and VASP agreed within 0.05 eV on a centre and 1 point on a share nine times in ten, but another choice of orbitals often changes a share by 10 to 60% of itself, and typically moves a centre by 0.1 eV, or by 0.3 for an early metal's d and 0.7 for a metal's p."}, "notes": ["Our DFT code projects the states on free atoms' orbitals, made orthogonal by Löwdin's method, and our own script averages over energy, so counts and shares are approximate.", "A shell's centre is the mean energy of the middle 80% of its filled states, over all its element's atoms, and its marks are the means around their 10% and 90% points. Its count includes its share of the bonds, so a formally empty shell has one too.", "Energies are from the Fermi level, and states are counted down to −12 eV, or −17 for Ta 5d, Sn 5s and Sn 5p. A shell may have gaps between its marks, so its centre is a mean and needn't be a level. Weight in a distant band can pull a mark far out, and the centre too.", "Densities of states are of both spins, and are converged to about 5%, except beside narrow peaks and in dips. Those at the Fermi level are averaged over about 0.1 eV, so beside a steep edge they take in its tail.", "The rest of the states lies in shells that aren't named, such as most elements' outer s, or in no orbital, as between the atoms. Most metals' empty p shells aren't projected on, so their neighbours' counts and shares take in part of that weight.", "These states are calculated without spin–orbit coupling, which would split Sn 5p and Ta 5d.", "The remaining notes are on the crystal's structure and ground state.", "r²SCAN puts grey tin, the reference for Sn, about 0.1 eV per atom too far below white tin, the metal (against the real difference in Mehl et al., arXiv:2010.07168). So a metal's formation energy can be about 0.1 eV too high for each Sn atom, as our fit to measured intermetallics also finds, with a wide scatter. That changes its energy above the hull only where elemental Sn is a competing phase.", "r²SCAN can give a metal moments that are too large, or that the real one lacks, and can choose the wrong order."], "structure": {"cell": {"a": 7.51, "c": 3.322}, "sites": [["Ta", "3f", 0.3849, 0, 0], ["Ta", "3g", 0.7522, 0, 0.5], ["Mn", "1a", 0, 0, 0], ["Sn", "2d", "1/3", "2/3", 0.5]], "relaxed_in": "r²SCAN", "starting_structure": "a calculated one from the Alexandria database"}, "values": {"filled_shells": {"Ta 5d": {"electrons_per_atom": 4.1, "centre_eV": -2.27, "lower_mark_eV": -4.9, "upper_mark_eV": -0.5}, "Mn 3d": {"electrons_per_atom": 5.8, "centre_eV": -2.25, "lower_mark_eV": -3.6, "upper_mark_eV": -0.6}, "Sn 5s": {"electrons_per_atom": 1.2, "centre_eV": -8.78, "lower_mark_eV": -10.4, "upper_mark_eV": -4.5}, "Sn 5p": {"electrons_per_atom": 3.0, "centre_eV": -3.83, "lower_mark_eV": -6.6, "upper_mark_eV": -1.5}}, "states_at_the_fermi_level_per_eV_per_atom": 0.57, "mean_states_per_eV_per_atom_in_ranges_from_the_fermi_level": {"−1.5 to 0 eV": 0.8, "−0.3 to 0 eV": 0.64, "0 to 0.3 eV": 0.6, "0 to 1.5 eV": 0.76}, "shares_at_the_fermi_level_percent": {"Ta 5d": 77, "Mn 3d": 14, "Sn 5p": 3, "the rest": 5}, "states_at_the_fermi_level_per_eV_per_atom_of_its_element": {"Ta 5d": 0.66, "Mn 3d": 0.7, "Sn 5s": 0.009, "Sn 5p": 0.084}}, "ground_state": {"method": "r²SCAN", "program": "our DFT code", "energy_above_hull_meV_per_atom": 119, "magnetic_order": "ferromagnetic"}, "notes_on_the_results": {"notes": ["Within 1.5 eV of the Fermi level the density of states, per eV and atom and averaged over about 0.1 eV, is highest (1.08) at the lower end of that range. Within 1.5 eV of the Fermi level it is lowest (0.55) at +0.50 eV."]}, "run_times": {"this_property": ["Our DFT code, r²SCAN single point with density of states, 2 runs (9 atoms, 2,000-point k-mesh for the density of states, spin-polarised): 46 s (396 k-points) and 68 s (1,024 k-points) on 16 vCPUs (AMD EPYC)."]}}